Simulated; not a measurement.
{"formula": "Ti8MoBi2", "space_group": "C2/m", "property": "plasma frequency and Fermi velocity", "method": {"name": "r²SCAN", "program": "The DFT code and BoltzTraP2 26.3.1", "known_error": "In our tests on 28 metals, its plasma frequencies missed the measured ones by 13% in the median and were mostly too high, most of all in the magnets Fe and FeSn, at 1.7 and 2.6 times the measured."}, "notes": ["BoltzTraP2 interpolated the bands from 2871 irreducible k-points. The sums over the Fermi surface are at 300 K, without spin–orbit coupling. The plasma frequency is Drude's, unscreened. All electrons are taken to have one mean free path λ, which isn't calculated. Correlations that make electrons heavier are left out.", "These are the figures of the magnetic order that is given, and can change much with that order.", "The remaining notes are on the crystal's structure and ground state.", "r²SCAN can give a metal moments that are too large, or that the real one lacks, and can choose the wrong order."], "structure": {"cell": {"a": 14.575, "b": 4.77, "c": 6.293, "beta": 110.36}, "sites": [["Ti", "4i", 0.0988, 0, 0.4127], ["Ti", "4i", 0.1442, 0, 0.893], ["Ti", "4i", 0.3344, 0, 0.8327], ["Ti", "4i", 0.4954, 0, 0.2462], ["Mo", "2a", 0, 0, 0], ["Bi", "4i", 0.3086, 0, 0.3295]], "relaxed_in": "r²SCAN", "starting_structure": "a calculated one from the Alexandria database"}, "values": {"plasma_frequency_eV": 1.35, "rms_fermi_velocity_1e5_m_per_s": 1.5, "resistivity_times_mean_free_path_1e-16_ohm_m2": 43.9, "lowest_plasma_frequency_eV": 1.3, "highest_plasma_frequency_eV": 1.39, "resistivity_times_mean_free_path_along_best_axis_1e-16_ohm_m2": 41.1, "resistivity_times_mean_free_path_along_worst_axis_1e-16_ohm_m2": 47.0}, "ground_state": {"method": "r²SCAN", "program": "dft", "energy_above_hull_meV_per_atom": 81, "magnetic_order": "antiferromagnetic"}, "notes_on_the_results": {"notes": ["The plasma frequency is 1.39 eV at 10° from the normal to the bc plane, 1.34 along b and 1.30 at 10° from c, with a root mean square of 1.35. On their own k-mesh, these sums have 0.57 states per eV and atom at the Fermi level.", "The resistivity times λ is 41.1 × 10⁻¹⁶ Ω m² at 10° from the normal to the bc plane, 44.0 along b and 47.0 at 10° from c, with a harmonic mean of 43.9."]}, "run_times": {"this_property": ["r²SCAN single point with band energies, 17 runs (22 atoms, 240 k-points, spin-polarised): from 85 s (bands at 144 k-points) to 3.0 min (bands at 320 k-points) on 16 vCPUs (AMD EPYC), summing to 37 min.", "BoltzTraP2, band interpolation and Boltzmann transport, 5 runs (22 atoms, 24 bands): from 4 s (396 irreducible k-points) to 42 s (2,871 irreducible k-points) on 4 vCPUs (AMD EPYC), summing to 72 s.", "Together these used 10 vCPU-hours."]}}